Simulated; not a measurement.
{"formula": "Sr2CrMoO6", "space_group": "C2/m", "property": "altermagnetism and spin splitting", "method": {"name": "r²SCAN+U (U = 1 eV on Cr and 2.7 eV on Mo)", "program": "dft", "known_error": "Its classing of a given order agreed with a second analysis for all 137 antiferromagnets in our tests, so it is as sure as the calculated order and structure."}, "notes": ["The remaining notes are on the crystal's structure and ground state.", "The gap in r²SCAN+U may be too narrow, but a U on Mo or W can also open a gap in a crystal that is really a metal.", "r²SCAN+U can choose the wrong magnetic order, or give one to a crystal that really has none.", "With a U, an order of the d orbitals can distort a crystal far more than it really does."], "structure": {"cell": {"a": 9.513, "b": 5.594, "c": 5.609, "beta": 126.12}, "sites": [["Sr", "4i", 0.2502, 0, 0.7525], ["Cr", "2a", 0, 0, 0], ["Mo", "2d", 0, 0.5, 0.5], ["O", "4i", 0.2542, 0, 0.289], ["O", "8j", 0.0187, 0.2486, 0.7704]], "relaxed_in": "r²SCAN+U (U = 1 eV on Cr and 2.7 eV on Mo)", "starting_structure": "a calculated one from the Open Quantum Materials Database"}, "values": {"is_altermagnet": false, "largest_spin_moment_within_a_sphere_μB": 2.31}, "ground_state": {"method": "r²SCAN+U", "program": "dft", "energy_above_hull_meV_per_atom": 0, "magnetic_order": "antiferromagnetic"}, "notes_on_the_results": {"notes": ["In the calculated order, spins are parallel out to 3.84 Å, and opposed in all of the Cr–Mo pairs at 3.96 Å and in all of the Cr–Cr pairs at 5.52 Å. The real crystal's pattern can be another.", "It isn't an altermagnet, since a translation takes one spin's atoms to the other's, which makes the two spins' bands the same at every k-point. None of the orders that were searched is one.", "The remaining notes are on the crystal's structure and ground state.", "The crystal's relaxation began in space group Fm-3m with 10 atoms in the primitive cell, and didn't keep that symmetry."]}}